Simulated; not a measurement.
{"formula": "ZnV2O4", "space_group": "Cm", "property": "phonon spectrum", "method": {"name": "harmonic phonons by finite displacements in r²SCAN+U", "program": "Our DFT code for the forces and phonopy 4.13 for the interpolation, with our own scripts for the force constants and sums", "known_error": "In our tests of r²SCAN, 11 of 136 crystals with a measured structure had an imaginary mode, and in 7 crystals whose lowest mode was at 20i to 73i cm⁻¹, VASP's lay within 9 cm⁻¹ of it."}, "notes": ["The force constants are from frozen waves at 6 distinct wavevectors, on a superlattice that is at least 11 Å across.", "The LO–TO splitting is from Born charges and ε∞ found by perturbation theory in our DFT code with PBEsol+U, on the crystal as relaxed in PBEsol+U, with a U of 2.4 eV on V, so the longitudinal modes and the highest frequency are less sure than the rest.", "The optical frequencies at Γ are without the shift of the longitudinal modes.", "The zone's boundary is listed only where a wave doubles the cell.", "The dispersion's lines are in the reciprocal axes of the conventional cell, and run from Γ up to the wave that doubles the primitive cell. A point with * is interpolated, which is least sure for the lowest branches, and can make a real mode imaginary. At ζ = 0 the longitudinal modes have their shift for that direction.", "A negative frequency is an imaginary one.", "Wavevectors q are in the reciprocal axes of the conventional cell.", "The remaining notes are on the crystal's structure and ground state.", "In our tests on oxides, the gap in r²SCAN with a U missed measured ones by 0.5 eV on average, and was about as often too wide as too narrow.", "r²SCAN+U can choose the wrong magnetic order, or give one to a crystal that really has none.", "With a U, an order of the d orbitals can distort a crystal far more than it really does."], "caution": "Some of these results are doubtful; see the notes after them.", "structure": {"cell": {"a": 10.318, "b": 5.943, "c": 5.945, "beta": 124.68}, "sites": [["Zn", "2a", 0, 0, 0], ["Zn", "2a", 0.3756, 0, 0.1257], ["V", "2a", 0.376, 0, 0.6326], ["V", "2a", 0.7542, 0, 0.26], ["V", "4b", 0.1278, 0.2474, 0.6302], ["O", "2a", 0.13, 0, 0.8544], ["O", "2a", 0.1337, 0, 0.4024], ["O", "2a", 0.6232, 0, 0.8663], ["O", "2a", 0.6251, 0, 0.3994], ["O", "4b", 0.3646, 0.2336, 0.8563], ["O", "4b", 0.3857, 0.2376, 0.3961]], "relaxed_in": "r²SCAN+U (U = 1 eV on V)", "starting_structure": "a calculated one from the Materials Project"}, "values": {"has_imaginary_modes": true, "most_imaginary_frequency_cm-1": -64, "most_imaginary_at": "q = (1, 0, 1/2)", "highest_frequency_cm-1": 701, "optical_frequencies_at_gamma_cm-1": [-39, 128, 128, 156, 170, 171, 190, 203, 203, 210, 238, 251, 296, 302, 306, 329, 335, 364, 372, 372, 384, 385, 402, 415, 426, 439, 462, 464, 468, 489, 491, 544, 551, 564, 568, 584, 605, 645, 682], "highest_longitudinal_frequency_at_gamma_cm-1": 697, "frequencies_at_zone_boundary_cm-1": {"q = (1, 0, 1/2)": [-64, 93, 101, 120, 126, 142, 145, 163, 175, 178, 226, 237, 245, 251, 265, 271, 295, 300, 310, 362, 364, 377, 379, 382, 384, 404, 421, 424, 444, 455, 481, 486, 487, 525, 541, 544, 561, 565, 620, 638, 664, 683], "q = (1/2, 1/2, 0)": [88, 97, 119, 127, 139, 144, 162, 173, 177, 228, 239, 243, 247, 262, 269, 284, 294, 307, 320, 334, 352, 357, 366, 390, 394, 403, 416, 428, 439, 455, 483, 495, 503, 525, 542, 549, 554, 584, 609, 636, 673, 679], "q = (0, 0, 1/2)": [88, 89, 111, 112, 135, 166, 176, 182, 186, 206, 223, 230, 233, 237, 242, 254, 318, 319, 344, 354, 366, 371, 375, 380, 380, 387, 428, 439, 443, 451, 455, 487, 489, 504, 549, 565, 570, 578, 590, 622, 682, 701], "q = (1/2, 1/2, 1/2)": [111, 113, 120, 137, 165, 166, 173, 174, 190, 216, 230, 245, 253, 255, 273, 283, 300, 304, 319, 324, 358, 363, 377, 384, 398, 403, 419, 431, 436, 438, 492, 512, 516, 518, 540, 554, 558, 576, 618, 635, 648, 669], "q = (1, 0, 0)": [112, 113, 119, 120, 144, 164, 164, 174, 178, 186, 215, 222, 245, 248, 259, 280, 295, 309, 324, 336, 344, 374, 377, 380, 384, 398, 423, 427, 430, 438, 497, 498, 515, 520, 544, 548, 554, 558, 621, 645, 656, 674]}, "dispersion_cm-1": {"(ζ, 0, 0)": {"ζ = 0": [-39, 0, 0, 0, 128, 129, 156, 170, 176, 190, 203, 205, 210, 238, 251, 296, 306, 309, 335, 336, 366, 372, 375, 385, 386, 402, 416, 426, 462, 463, 467, 477, 489, 509, 544, 552, 566, 584, 605, 639, 673, 682], "ζ = 1/2*": [63, 73, 93, 121, 134, 140, 163, 164, 180, 187, 193, 212, 222, 236, 264, 294, 304, 320, 329, 336, 358, 372, 374, 380, 384, 405, 407, 426, 445, 457, 483, 488, 495, 512, 539, 550, 563, 578, 616, 634, 669, 681], "ζ = 1": [112, 113, 119, 120, 144, 164, 164, 174, 178, 186, 215, 222, 245, 248, 259, 280, 295, 309, 324, 336, 344, 374, 377, 380, 384, 398, 423, 427, 430, 438, 497, 498, 515, 520, 544, 548, 554, 558, 621, 645, 656, 674]}, "(0, ζ, 0)": {"ζ = 0": [-26, 0, 0, 0, 128, 129, 156, 171, 177, 190, 203, 203, 210, 239, 251, 296, 302, 306, 329, 339, 364, 372, 373, 384, 388, 411, 415, 439, 454, 464, 468, 485, 491, 502, 551, 564, 568, 584, 605, 645, 672, 682], "ζ = 1/2*": [88, 101, 128, 136, 141, 158, 162, 171, 188, 192, 208, 231, 263, 268, 283, 294, 299, 308, 315, 333, 336, 366, 367, 387, 393, 404, 421, 430, 440, 447, 484, 495, 509, 524, 541, 552, 558, 581, 614, 637, 668, 677], "ζ = 1": [112, 113, 119, 120, 144, 164, 164, 174, 178, 186, 215, 222, 245, 248, 259, 280, 295, 309, 324, 336, 344, 374, 377, 380, 384, 398, 423, 427, 430, 438, 497, 498, 515, 520, 544, 548, 554, 558, 621, 645, 656, 674]}, "(0, 0, ζ)": {"ζ = 0": [-39, 0, 0, 0, 128, 128, 159, 170, 171, 190, 203, 203, 210, 238, 251, 296, 306, 329, 335, 339, 366, 372, 373, 385, 388, 402, 426, 436, 457, 462, 464, 469, 489, 491, 544, 560, 564, 584, 605, 637, 675, 697], "ζ = 1/4*": [56, 56, 94, 125, 127, 131, 171, 174, 176, 188, 203, 204, 208, 245, 251, 311, 314, 316, 332, 338, 363, 372, 374, 384, 387, 396, 427, 436, 447, 458, 460, 486, 487, 492, 545, 562, 572, 579, 599, 629, 678, 699], "ζ = 1/2": [88, 89, 111, 112, 135, 166, 176, 182, 186, 206, 223, 230, 233, 237, 242, 254, 318, 319, 344, 354, 366, 371, 375, 380, 380, 387, 428, 439, 443, 451, 455, 487, 489, 504, 549, 565, 570, 578, 590, 622, 682, 701]}}, "density_of_states": {"bin_width_cm-1": 40, "percent_of_modes": [0, 1, 5, 8, 10, 6, 6, 8, 6, 10, 8, 4, 8, 7, 4, 4, 4, 1], "percent_imaginary": 0.1}, "mean_frequency_cm-1": null, "zero_point_energy_meV_per_atom": null, "vibrational_entropy_J_per_K_mol_atoms": null, "isochoric_heat_capacity_J_per_K_mol_atoms": null}, "ground_state": {"method": "r²SCAN+U", "program": "our DFT code", "energy_above_hull_meV_per_atom": 73, "magnetic_order": "antiferromagnetic"}, "notes_on_the_results": {"notes": ["There are imaginary modes at 2 of the 6 wavevectors that were calculated. The lowest calculated mode is 64i cm⁻¹ at q = (1, 0, 1/2). It has 81% of its kinetic energy on O and 19% on V. O moves furthest. So the crystal would distort at 0 K, unless zero-point motion prevents it. Heat can make such a structure stable, which harmonic phonons can't show.", "The sums over the modes don't count as values, since they need every mode to be real. With every imaginary mode taken as a real one of the same size, the sums over the zone give a mean frequency of 358 cm⁻¹, a zero-point energy of 66.5 meV per atom, and at 298 K an entropy of 18.0 and a heat capacity of 19.2 J/(K·mol of atoms).", "The forces are those of its calculated antiferromagnetic order at 0 K.", "Its d or f orbitals are ordered, and how its modes split depends on which of their states the search found.", "The remaining notes are on the crystal's structure and ground state.", "The crystal's structure is within 0.1 Å of space group R3m.", "The crystal's relaxation began in space group R3m with 14 atoms in the primitive cell, and didn't keep that symmetry.", "The crystal lies 73 meV per atom above another structure of this formula, one from the Materials Project in space group I4_1/a."]}, "run_times": {"this_property": ["Our DFT code, r²SCAN+U single point, 210 runs (spin-polarised): from 74 s (28 atoms, 96 k-points) to 4.5 min (56 atoms, 48 k-points) on 16 vCPUs, summing to 7.9 h.", "Our DFT code, PBEsol+U single point, 2 runs (28 atoms, 32 k-points, spin-polarised): 28 to 32 s each on 4 vCPUs (AMD EPYC).", "Our DFT code, PBEsol+U single point (28 atoms, 147 k-points, spin-polarised): 33 s on 16 vCPUs (AMD EPYC).", "Our DFT code, PBEsol+U search for the lowest filling of the orbitals (28 atoms, 15 k-points, spin-polarised, light settings): 2.6 min on 4 vCPUs (AMD EPYC).", "Our DFT code, PBEsol+U relaxation (28 atoms, 32 k-points, spin-polarised, 6 steps): 22 s on 16 vCPUs (AMD EPYC).", "Our DFT code, PBEsol+U single point with band energies, 2 runs (28 atoms, 147 k-points, spin-polarised): 17 s (bands at 18 k-points) and 46 s (bands at 79 k-points) on 16 vCPUs (AMD EPYC).", "Our DFT code, PBEsol+U DFPT permittivity and Born charges with their ground state (28 atoms, 81 k-points, 160-point k-mesh for the field's response in a reduced basis, spin-polarised): 8.7 min on 32 vCPUs (AMD EPYC).", "phonopy, phonon spectrum and thermal properties from given force constants (14 atoms): 9 s on 4 vCPUs (AMD EPYC).", "phonopy, phonon density of states from given force constants (14 atoms): 5 s on 4 vCPUs (AMD EPYC).", "phonopy, phonon dispersion from given force constants (14 atoms): 1 s on 4 vCPUs (AMD EPYC).", "Together these used 132 vCPU-hours."]}}